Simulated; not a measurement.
{"formula": "Cs2Sn2O3", "space_group": "Pnma", "property": "band gap under pressure", "method": {"name": "r²SCAN+rVV10, from cells of slightly less and more volume with the shape and atoms relaxed, at 0 K", "program": "dft", "known_error": "In our tests of r²SCAN on nine mostly stiff crystals without moments, the gap's dE/d ln V was on average 1.0 eV from the measured one and its dE/dP 7 meV per GPa, though a soft crystal's error per GPa can be many times that."}, "notes": ["The slopes leave out spin–orbit coupling, which can change them.", "The remaining notes are on the crystal's structure and ground state.", "The gap in r²SCAN+rVV10 is typically 20 to 30% too narrow, by our tests."], "caution": "Some of these results are doubtful; see the notes after them.", "values": {"gap_slope_with_pressure_meV_per_GPa": 9.8, "gap_slope_with_log_volume_eV": -0.14, "least_direct_gap_slope_with_log_volume_eV": -0.28, "hydrostatic_bulk_modulus_GPa": 13.8}, "structure": {"cell": {"a": 13.623, "b": 6.087, "c": 8.839}, "sites": [["Cs", "4c", 0.0934, 0.25, 0.1662], ["Cs", "4c", 0.3701, 0.25, 0.9693], ["Sn", "4c", 0.1318, 0.25, 0.7221], ["Sn", "4c", 0.303, 0.25, 0.4226], ["O", "4c", 0.1587, 0.25, 0.4944], ["O", "8d", 0.2264, 0.5026, 0.7691]], "relaxed_in": "r²SCAN+rVV10", "starting_structure": "a measured one from the Crystallography Open Database"}, "ground_state": {"method": "r²SCAN+rVV10", "program": "dft", "energy_above_hull_meV_per_atom": 0, "band_gap_eV": 2.84, "band_gap_with_spin_orbit_eV": 2.84, "magnetic_order": "none"}, "notes_on_the_results": {"notes": ["With 2% less and more volume (steps of 0.02 in ln V), and the shape and atoms relaxed, the pressure changes by +0.30 and −0.25 GPa, which is a bulk modulus of 13.8 GPa. Each 1% of volume changes a by 0.70%, b by 0.10% and c by 0.21%.", "The r²SCAN+rVV10 gap changes by +3 meV when squeezed and by −3 meV when stretched, so dE/d ln V is −0.14 eV and dE/dP is 9.8 meV per GPa.", "The least direct gap changes by +6 meV when squeezed and by −5 meV when stretched, so its dE/d ln V is −0.28 eV and its dE/dP is 20.5 meV per GPa.", "A slope of under 1 eV in the volume is within the method's error, so even its sign is unsure."]}, "run_times": {"this_property": ["r²SCAN+rVV10 relaxation in a fixed cell, 6 runs (28 atoms, 48 k-points): from 25 s (2 steps) to 48 s (5 steps) on 16 vCPUs (AMD EPYC), summing to 3.4 min.", "r²SCAN+rVV10 single point with band energies, 3 runs (28 atoms, 12 k-points): from 15 s (bands at 31 k-points) to 18 s (bands at 32 k-points) on 16 vCPUs (AMD EPYC), summing to 51 s.", "Together these used 67 vCPU-minutes."]}}